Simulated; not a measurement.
{"formula": "Mg2AlSbO6", "space_group": "R3", "property": "elastic stiffness", "method": {"name": "r²SCAN, from the stresses under strains of about 1% with the atoms relaxed, at 0 K", "program": "dft", "known_error": "In our tests of r²SCAN on semiconductors and insulators without moments, the bulk modulus was typically 6% from the measured one (167 crystals), and the shear modulus 4%, mostly too high (57)."}, "notes": ["The constants are the independent ones, in Voigt's notation, with x along a and y in the plane of a and b.", "The first three moduli are a polycrystal's, as Hill's means of Reuss's and Voigt's bounds, and they give the sound speeds and the Debye temperature. The hydrostatic bulk modulus is a single crystal's, in the limit of zero pressure. The minimum conductivity is Cahill's estimate of what vibrations alone would carry in the same solid fully disordered, at high temperature, and isn't the crystal's.", "An elastically stable crystal can still have unstable vibrations.", "The values leave out spin–orbit coupling.", "The remaining notes are on the crystal's structure and ground state.", "The gap in r²SCAN is typically 20 to 30% too narrow, by our tests."], "values": {"bulk_modulus_GPa": 194, "shear_modulus_GPa": 115, "young_modulus_GPa": 288, "poisson_ratio": 0.25, "elastically_stable": true, "elastic_constants_GPa": {"C11": 360, "C12": 127, "C13": 109, "C33": 338, "C44": 113, "C14": 10.8, "C15": 14.4}, "density_g_per_cm3": 4.87, "hydrostatic_bulk_modulus_GPa": 194, "bulk_modulus_bounds_GPa": [194, 194], "shear_modulus_bounds_GPa": [114, 116], "universal_anisotropy_index": 0.11, "bulk_over_shear_modulus": 1.69, "young_moduli_along_x_y_z_GPa": [295, 295, 289], "linear_compressibilities_along_x_y_z_per_TPa": [1.63, 1.63, 1.91], "longitudinal_sound_speed_km_per_s": 8.45, "transverse_sound_speed_km_per_s": 4.86, "mean_sound_speed_km_per_s": 5.4, "debye_temperature_K": 746, "minimum_lattice_thermal_conductivity_W_per_m_K": 2.2}, "structure": {"cell": {"a": 5.072, "c": 13.479}, "sites": [["Mg", "3a", 0, 0, 0], ["Mg", "3a", 0, 0, 0.4996], ["Al", "3a", 0, 0, 0.2111], ["Sb", "3a", 0, 0, 0.7088], ["O", "9b", 0.0453, 0.6994, 0.2784], ["O", "9b", 0.0508, 0.3579, 0.7806]], "relaxed_in": "r²SCAN", "starting_structure": "a calculated one from the Alexandria database"}, "ground_state": {"method": "r²SCAN", "program": "dft", "energy_above_hull_meV_per_atom": 33, "magnetic_order": "none"}, "run_times": {"this_property": ["r²SCAN relaxation in a fixed cell for the elastic constants, 4 runs (10 atoms, 6×6×6 k-mesh): from 14 s (4 steps) to 21 s (5 steps) on 16 vCPUs (AMD EPYC), summing to 66 s."]}}